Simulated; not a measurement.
{"formula": "Y3O", "space_group": "P6_322", "property": "orbital make-up of the electronic states", "method": {"name": "r²SCAN, with Löwdin's projections of the states", "program": "our DFT code", "known_error": "In our tests on 61 crystals, our DFT code and VASP agreed within 0.05 eV on a centre and 1 point on a share nine times in ten, but another choice of orbitals often changes a share by 10 to 60% of itself, and typically moves a centre by 0.1 eV, or by 0.3 for an early metal's d and 0.7 for a metal's p."}, "notes": ["Our DFT code projects the states on free atoms' orbitals, made orthogonal by Löwdin's method, and our own script averages over energy, so counts and shares are approximate.", "A shell's centre is the mean energy of the middle 80% of its filled states, over all its element's atoms, and its marks are the means around their 10% and 90% points. Its count includes its share of the bonds, so a formally empty shell has one too.", "What a shell has below the lowest energy that is counted, as in the 2s bands of N, O and F, is left out, so its count can be short.", "Energies are from the Fermi level, and states are counted down to −12 eV. A shell may have gaps between its marks, so its centre is a mean and needn't be a level. Weight in a distant band can pull a mark far out, and the centre too.", "Densities of states are of both spins, and are converged to about 5%, except beside narrow peaks and in dips. Those at the Fermi level are averaged over about 0.1 eV, so beside a steep edge they take in its tail.", "The rest of the states lies in shells that aren't named, such as most elements' outer s, or in no orbital, as between the atoms. Most metals' empty p shells aren't projected on, so their neighbours' counts and shares take in part of that weight.", "The d shell of Y is wide enough to take in part of the neighbours' states, so its weight in the filled states and at the Fermi level can be too high.", "The remaining notes are on the crystal's structure and ground state.", "r²SCAN can give a metal moments that are too large, or that the real one lacks, and can choose the wrong order."], "values": {"filled_shells": {"Y 4d": {"electrons_per_atom": 1.9, "centre_eV": -1.55, "lower_mark_eV": -5.4, "upper_mark_eV": -0.4}, "O 2p": {"electrons_per_atom": 4.9, "centre_eV": -5.79, "lower_mark_eV": -6.3, "upper_mark_eV": -5.0}}, "states_at_the_fermi_level_per_eV_per_atom": 0.86, "mean_states_per_eV_per_atom_in_ranges_from_the_fermi_level": {"−1.5 to 0 eV": 0.74, "−0.3 to 0 eV": 0.53, "0 to 0.3 eV": 0.85, "0 to 1.5 eV": 0.85}, "shares_at_the_fermi_level_percent": {"Y 4d": 88, "O 2p": 1, "the rest": 11}, "states_at_the_fermi_level_per_eV_per_atom_of_its_element": {"Y 4d": 1.0, "O 2p": 0.045}}, "structure": {"cell": {"a": 6.138, "c": 5.734}, "sites": [["Y", "6g", 0.3501, 0, 0], ["O", "2c", "1/3", "2/3", 0.25]], "relaxed_in": "r²SCAN", "starting_structure": "a calculated one from the Alexandria database"}, "ground_state": {"method": "r²SCAN", "program": "our DFT code", "energy_above_hull_meV_per_atom": 94, "magnetic_order": "antiferromagnetic"}, "notes_on_the_results": {"notes": ["Within 1.5 eV of the Fermi level the density of states, per eV and atom and averaged over about 0.1 eV, is highest (1.16) at −0.75 eV. It stays above half of that from −1.73 to −0.58 eV, which reaches beyond those 1.5 eV. Within 1.5 eV of the Fermi level it is lowest (0.20) at −0.35 eV."]}, "run_times": {"this_property": ["Our DFT code, r²SCAN single point with density of states (16 atoms, 147 k-points, 1,014-point k-mesh for the density of states, spin-polarised): 82 s on 16 vCPUs (AMD EPYC)."]}}